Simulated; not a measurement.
{"formula": "Y6Zn2In", "space_group": "Immm", "property": "Bader charges", "method": {"name": "r²SCAN, with Bader's analysis of the density", "program": "our DFT code", "known_error": "In our tests on over 100 crystals, our DFT code's and VASP's mean charges of an element differed by 0.01 e in the median, and by about 0.3 e at most, in perchlorates, where our DFT code's match a calculation with all the electrons."}, "notes": ["Sites are numbered by element in the order of the structure's list, and are given only where an element's atoms differ by 0.05 e or more.", "A Bader charge is not an oxidation state: in a salt it's usually smaller, and in an alloy it also counts how the atoms share the space.", "Our own script averages the atoms' charges, and gives any maximum of the density on a bond between two like atoms of a non-metal or metalloid to those atoms.", "Electrons between the atoms, as in an electride, count as an atom's unless the density has a maximum there."], "values": {"mean_charges_e": {"Y": 1.09, "Zn": -2.0, "In": -2.51}, "charges_of_unlike_sites_e": {"Y1": 1.21, "Y2": 0.77, "Y3": 1.27, "Zn1": -1.94, "Zn2": -2.06, "In1": -2.38, "In2": -2.64}, "mean_basin_volumes_Å3": {"Y": 23.1, "Zn": 31.3, "In": 47.6}}, "structure": {"cell": {"a": 9.812, "b": 9.726, "c": 10.427}, "sites": [["Y", "8l", 0, 0.204, 0.1822], ["Y", "8m", 0.2978, 0, 0.236], ["Y", "8n", 0.3149, 0.2791, 0], ["Zn", "4e", 0.1405, 0, 0], ["Zn", "4i", 0, 0, 0.3801], ["In", "2b", 0, 0.5, 0.5], ["In", "2d", 0.5, 0, 0.5]], "relaxed_in": "r²SCAN", "starting_structure": "a calculated one from the Alexandria database"}, "ground_state": {"method": "r²SCAN", "program": "our DFT code", "energy_above_hull_meV_per_atom": 19, "magnetic_order": "none"}, "run_times": {"this_property": ["Our DFT code, r²SCAN single point with Bader charges (18 atoms, 192 k-points): 25 s on 16 vCPUs (AMD EPYC)."]}}